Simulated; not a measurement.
{"material": "amorphous SiO₂/largely crystalline HfO₂ with an oxide layer of 75% Ca and 25% Li", "family": "dipole layers between amorphous silica and largely crystalline hafnia", "design": {"dopant": "Ca", "codopant": "Li", "share": 25}, "added_cations_1e14_per_cm2": {"Ca": 5.44, "Li": 1.81}, "method": "Learned potentials made this structure. NEP89 quenched the two films, and PET-MAD relaxed them, and then, with every mass set to 25 u, melted the middle of the stack at 5000 K, held it at 3200 K for 4.5 ps, cooled it to 1400 K in 9 ps and then to 100 K, and relaxed it. r²SCAN at 500 eV (PAW, Γ point, dipole correction) then relaxed it for up to 12 steps, towards 0.12 eV/Å. Atoms tagged 0 stayed where the potentials put them, and those tagged 2 moved as one body. The undoped stacks' and crystalline oxides' values were calculated beforehand in the DFT code, with the same PAW files. A threshold shift is the vacuum step of a blank, which is the same stack with a layer of HfO₂, less this stack's.", "check_against_measurements": "This method missed its check: for six elements, differences between mean shifts were 0.32 V off, where 0.25 was allowed and predicting no change gives 0.44. That supports a large change's direction, and not its size. The other quantities are unchecked. No measured shift was compared for Ca. No measured shift was compared for Li.", "limits": "There is no silicon channel, gate metal or fixed charge, and the layer was put at the interface by hand. The potentials have no explicit long-range electrostatics. PET-MAD's energies favour large dipoles more than r²SCAN's do, so it probably exaggerates differences between layers. The slab's free faces can set its gap. The melt's height is fixed by an assumed volume for each oxide, which the added thickness mostly repeats.", "note": "This is one small glass. Its step scatters from glass to glass by 0.6 to 1.2 V, depending on the layer, so only the mean of many is a prediction. A state's shares are as the DFT code divides it among the atoms, and another division would give other shares.", "zero_of_the_shifts": "The blank only adds HfO₂ to HfO₂, which should shift nothing, yet its vacuum step lies 0.26 ± 0.05 V from that of the stack with no layer, for an unknown cause. So the zero of these shifts is unsure by about that much, and those from the blank were mostly more negative than the measured ones.", "threshold_shift_of_all_cells_V": {"mean": -0.834, "standard_error": 0.082, "cells": 124, "mean_from_the_stack_with_no_layer": -0.563}, "r2SCAN": {"vacuum_step_hafnia_less_silica_eV": -0.877, "slab_gap_eV": 3.899, "highest_filled_state_shares": {"O": 0.94, "Si": 0.03, "Hf": 0.0, "Ca": 0.03, "Li": 0.0}, "lowest_empty_state_shares": {"O": 0.4, "Si": 0.0, "Hf": 0.6, "Ca": 0.0, "Li": 0.0}, "threshold_shift_V": -0.039, "largest_force_left_eV_per_angstrom": 0.092, "dopants": {"Ca": {"effective_coordination_number": 4.64, "oxygen_bond_angstrom": 2.33, "share_of_its_oxygens_on_Si": 0.62, "share_of_its_oxygens_on_Hf": 0.5}, "Li": {"effective_coordination_number": 2.78, "oxygen_bond_angstrom": 1.899, "share_of_its_oxygens_on_Si": 0.83, "share_of_its_oxygens_on_Hf": 0.17}}, "Si_O_Si_bridges": 40, "oxygens_on_one_Si": 16, "O_O_bonds": 0}, "structure_from_the_learned_potentials": {"cell_angstrom": [10.5, 10.5, 29.0], "elements": "O O O O O O O O O O Si O O Si O Si O Si Si Si O O Si O Si Si O O O O O O O O O Si Si Si Si O O O O Si Si Si Si O O O O O O Si O Si Si Si O Si Si O O O Si O O O O O O O O O Hf O O Hf O O O O Hf Hf O Hf Hf O O O O O O O Hf Hf Hf O O O Hf O O O O Hf O O O O O Hf Hf O O O O Hf O O O Hf Hf O O Hf Hf O O O Hf O Hf O O Hf Hf O Hf O Hf O O O O O Ca Ca O Ca O O O Li Li Ca O Ca Ca", "tags": "111111010110011001101100110001111110100000001100101011010100010101000000212212122222111121121111122112211112221212222211212122112222211111212211111111111111111", "positions_angstrom": [[2.492, 7.159, 11.903], [1.584, 4.646, 11.174], [9.038, 10.37, 10.857], [1.129, 10.196, 10.756], [9.773, 3.655, 10.345], [2.773, 7.968, 16.932], [4.453, 9.65, 7.001], [0.651, 3.325, 14.445], [8.537, 1.467, 6.552], [9.569, 6.142, 11.354], [2.828, 5.622, 11.68], [7.376, 3.233, 5.239], [0.946, 4.693, 7.241], [7.492, 2.195, 13.697], [5.566, 0.035, 10.763], [6.876, 3.673, 9.162], [5.668, 2.308, 6.764], [5.718, 0.115, 12.395], [0.872, 3.297, 10.625], [7.638, 4.477, 6.28], [7.505, 4.732, 10.206], [6.996, 2.108, 9.696], [7.037, 1.801, 6.024], [3.736, 7.984, 9.06], [10.424, 1.97, 14.901], [10.278, 10.184, 9.872], [4.227, 7.091, 6.653], [0.634, 2.072, 6.832], [2.06, 8.692, 7.134], [3.443, 4.826, 12.928], [6.567, 2.016, 15.038], [3.84, 5.58, 10.322], [7.857, 7.826, 12.161], [0.909, 2.132, 11.683], [10.232, 8.132, 13.266], [10.15, 5.696, 7.264], [9.227, 7.082, 12.662], [1.544, 3.213, 7.57], [5.978, 0.838, 9.411], [6.539, 0.26, 5.647], [0.088, 8.867, 8.966], [5.784, 6.479, 8.629], [7.687, 3.846, 7.778], [4.573, 2.698, 7.89], [6.294, 7.631, 12.406], [4.702, 6.798, 9.783], [0.469, 8.68, 7.384], [9.09, 5.178, 6.139], [5.437, 7.517, 11.029], [5.279, 3.87, 8.804], [5.763, 9.08, 12.968], [10.352, 9.984, 6.609], [4.454, 0.804, 13.118], [7.254, 5.163, 13.913], [9.738, 0.863, 8.739], [4.13, 8.903, 16.694], [5.798, 6.813, 7.022], [9.114, 5.14, 10.197], [4.536, 1.378, 8.846], [9.944, 0.983, 7.138], [3.575, 8.362, 7.471], [6.165, 6.262, 13.327], [6.461, 5.6, 6.193], [9.039, 1.819, 13.94], [6.073, 9.755, 6.864], [9.878, 2.282, 16.395], [9.519, 5.755, 8.758], [6.605, 8.215, 6.712], [3.15, 3.108, 7.229], [6.627, 10.364, 8.279], [1.504, 2.949, 9.158], [10.481, 7.232, 6.867], [4.62, 1.455, 21.944], [2.78, 8.23, 20.013], [1.117, 8.176, 23.333], [1.115, 9.43, 21.75], [8.521, 8.02, 18.29], [6.366, 5.592, 22.233], [5.132, 1.676, 17.158], [1.12, 6.704, 21.946], [6.366, 4.217, 23.703], [8.113, 9.432, 21.75], [9.867, 5.593, 22.233], [4.619, 2.924, 23.335], [6.56, 7.977, 19.805], [1.326, 3.9, 19.629], [6.511, 3.216, 16.871], [7.059, 4.732, 15.454], [8.116, 6.707, 21.943], [7.905, 2.725, 18.154], [3.086, 2.948, 19.194], [1.12, 4.179, 21.753], [8.365, 5.218, 17.87], [6.064, 0.055, 20.046], [9.632, 1.286, 18.127], [2.478, 6.825, 18.596], [1.26, 9.68, 19.601], [2.869, 1.777, 23.761], [2.866, 4.218, 23.712], [3.55, 10.063, 15.687], [4.702, 4.522, 19.51], [9.862, 1.778, 23.76], [2.869, 7.028, 23.761], [10.429, 6.914, 16.333], [7.295, 3.716, 13.109], [9.835, 6.608, 18.163], [8.097, 0.129, 17.99], [6.366, 9.468, 23.708], [8.117, 1.46, 21.935], [4.617, 6.707, 21.942], [0.697, 7.871, 18.939], [9.864, 0.342, 22.234], [4.538, 1.307, 19.092], [6.366, 7.026, 23.76], [9.867, 7.028, 23.759], [4.623, 9.431, 21.748], [4.614, 4.18, 21.752], [2.866, 0.342, 22.233], [2.808, 5.35, 20.146], [5.714, 2.778, 19.591], [1.116, 1.455, 21.95], [4.763, 8.658, 19.838], [4.618, 8.176, 23.333], [9.839, 10.453, 20.074], [2.867, 9.469, 23.702], [8.117, 2.926, 23.329], [4.566, 1.219, 15.199], [4.488, 6.732, 18.827], [8.117, 4.184, 21.747], [6.372, 1.775, 23.758], [8.116, 8.177, 23.334], [9.865, 4.22, 23.704], [6.369, 0.34, 22.232], [0.754, 0.042, 17.842], [2.923, 0.344, 20.104], [8.252, 4.135, 19.587], [7.919, 9.441, 19.539], [9.859, 5.365, 20.08], [1.117, 2.928, 23.337], [6.537, 5.232, 20.088], [2.868, 5.59, 22.238], [9.862, 9.469, 23.706], [1.2, 5.207, 18.113], [5.278, 4.562, 17.556], [5.419, 8.098, 16.291], [3.673, 2.839, 15.03], [2.92, 9.074, 11.14], [10.042, 4.902, 15.539], [7.017, 1.051, 12.646], [10.289, 10.409, 12.671], [0.674, 0.563, 14.681], [8.729, 5.899, 13.781], [4.397, 9.724, 18.141], [8.818, 1.697, 10.316], [4.073, 4.68, 14.613], [0.929, 9.022, 15.872], [10.138, 2.79, 19.456], [2.421, 2.844, 13.163], [6.512, 6.727, 17.672]]}, "structure_after_r2SCAN": {"cell_angstrom": [10.5, 10.5, 29.0], "elements": "O O O O O O O O O O Si O O Si O Si O Si Si Si O O Si O Si Si O O O O O O O O O Si Si Si Si O O O O Si Si Si Si O O O O O O Si O Si Si Si O Si Si O O O Si O O O O O O O O O Hf O O Hf O O O O Hf Hf O Hf Hf O O O O O O O Hf Hf Hf O O O Hf O O O O Hf O O O O O Hf Hf O O O O Hf O O O Hf Hf O O Hf Hf O O O Hf O Hf O O Hf Hf O Hf O Hf O O O O O Ca Ca O Ca O O O Li Li Ca O Ca Ca", "tags": "111111010110011001101100110001111110100000001100101011010100010101000000212212122222111121121111122112211112221212222211212122112222211111212211111111111111111", "positions_angstrom": [[2.341, 7.312, 11.554], [1.579, 4.693, 11.131], [9.12, 10.429, 10.915], [1.202, 10.356, 10.643], [9.785, 3.643, 10.346], [2.912, 8.44, 16.998], [4.453, 9.65, 7.001], [0.539, 3.76, 14.57], [8.537, 1.467, 6.552], [9.599, 6.144, 11.318], [2.75, 5.79, 11.547], [7.376, 3.233, 5.239], [0.946, 4.693, 7.241], [7.484, 2.459, 13.729], [5.581, 0.145, 10.828], [6.876, 3.673, 9.162], [5.668, 2.308, 6.764], [5.782, 0.287, 12.468], [0.892, 3.315, 10.625], [7.638, 4.477, 6.28], [7.513, 4.726, 10.205], [7.007, 2.105, 9.669], [7.037, 1.801, 6.024], [3.736, 7.984, 9.06], [10.335, 2.37, 14.976], [10.304, 10.209, 9.866], [4.227, 7.091, 6.653], [0.634, 2.072, 6.832], [2.06, 8.692, 7.134], [3.343, 5.208, 12.904], [6.613, 2.332, 15.109], [3.854, 5.593, 10.292], [7.82, 7.829, 11.915], [0.969, 2.233, 11.772], [10.213, 8.341, 12.995], [10.15, 5.696, 7.264], [9.233, 7.234, 12.493], [1.544, 3.213, 7.57], [5.978, 0.838, 9.411], [6.539, 0.26, 5.647], [0.088, 8.867, 8.966], [5.784, 6.479, 8.629], [7.687, 3.846, 7.778], [4.573, 2.698, 7.89], [6.298, 7.774, 12.364], [4.706, 6.829, 9.786], [0.469, 8.68, 7.384], [9.09, 5.178, 6.139], [5.343, 7.619, 11.053], [5.279, 3.87, 8.804], [5.887, 9.233, 12.976], [10.352, 9.984, 6.609], [4.562, 0.97, 13.254], [7.3, 5.406, 13.916], [9.738, 0.863, 8.739], [4.196, 9.466, 16.825], [5.798, 6.813, 7.022], [9.12, 5.128, 10.191], [4.536, 1.378, 8.846], [9.944, 0.983, 7.138], [3.575, 8.362, 7.471], [6.156, 6.478, 13.394], [6.461, 5.6, 6.193], [9.04, 2.149, 13.941], [6.073, 9.755, 6.864], [9.715, 2.689, 16.445], [9.519, 5.755, 8.758], [6.605, 8.215, 6.712], [3.15, 3.108, 7.229], [6.627, 10.364, 8.279], [1.504, 2.949, 9.158], [10.481, 7.232, 6.867], [4.646, 2.12, 22.081], [2.77, 8.82, 20.174], [1.144, 8.841, 23.47], [1.141, 10.095, 21.887], [8.594, 8.627, 18.546], [6.392, 6.257, 22.37], [5.12, 2.238, 17.235], [1.146, 7.37, 22.082], [6.392, 4.882, 23.84], [8.14, 10.097, 21.887], [9.893, 6.258, 22.37], [4.645, 3.59, 23.472], [6.562, 8.614, 19.976], [1.367, 4.555, 19.771], [6.556, 3.689, 16.978], [7.238, 5.018, 15.482], [8.143, 7.373, 22.08], [7.927, 3.354, 18.334], [3.092, 3.578, 19.296], [1.146, 4.844, 21.89], [8.451, 5.852, 17.972], [6.054, 0.687, 20.164], [9.628, 1.929, 18.289], [2.545, 7.442, 18.724], [1.291, 10.329, 19.746], [2.895, 2.442, 23.898], [2.893, 4.883, 23.848], [3.526, 10.606, 15.854], [4.756, 5.123, 19.619], [9.888, 2.444, 23.897], [2.895, 7.694, 23.898], [10.348, 7.476, 16.38], [7.23, 3.967, 13.119], [9.912, 7.242, 18.244], [8.11, 0.743, 18.141], [6.393, 10.134, 23.846], [8.144, 2.125, 22.072], [4.643, 7.372, 22.079], [0.824, 8.651, 18.734], [9.891, 1.007, 22.371], [4.529, 1.913, 19.179], [6.392, 7.691, 23.897], [9.893, 7.693, 23.896], [4.649, 10.096, 21.885], [4.64, 4.845, 21.889], [2.893, 1.008, 22.37], [2.852, 5.98, 20.281], [5.697, 3.363, 19.71], [1.142, 2.12, 22.087], [4.763, 9.282, 20.008], [4.645, 8.841, 23.47], [9.862, 11.095, 20.209], [2.894, 10.134, 23.839], [8.143, 3.591, 23.466], [4.614, 1.673, 15.245], [4.54, 7.329, 18.96], [8.143, 4.849, 21.884], [6.398, 2.44, 23.895], [8.142, 8.842, 23.471], [9.892, 4.885, 23.842], [6.396, 1.005, 22.37], [0.841, 0.805, 18.036], [2.952, 0.965, 20.245], [8.313, 4.815, 19.703], [7.928, 10.081, 19.699], [9.909, 6.05, 20.216], [1.143, 3.593, 23.474], [6.571, 5.854, 20.208], [2.894, 6.255, 22.375], [9.888, 10.135, 23.842], [1.234, 5.872, 18.262], [5.436, 5.124, 17.671], [5.56, 8.783, 16.452], [3.764, 3.297, 14.946], [2.973, 9.221, 10.992], [9.912, 5.408, 15.659], [7.053, 1.281, 12.683], [10.449, 10.63, 12.692], [0.643, 0.982, 14.802], [8.745, 6.158, 13.722], [4.359, 10.291, 18.288], [8.81, 1.708, 10.332], [4.165, 5.103, 14.456], [1.019, 9.666, 16.28], [10.172, 3.473, 19.576], [2.261, 3.3, 13.276], [6.58, 7.371, 17.873]]}, "run_times": ["melt and quench of 2 cells with the learned potential PET-MAD, 64 runs (159 atoms): 1,928 to 5,851 s each on 4 vCPUs (AMD EPYC, Intel Xeon).", "r²SCAN relaxation, 124 runs (159 atoms): 124 to 1,254 s each on 16 vCPUs (AMD EPYC, Intel Xeon).", "HSE06 single point, 4 runs (159 atoms): 362 to 1,818 s each on 16 vCPUs (AMD EPYC, Intel Xeon)."]}